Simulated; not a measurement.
{"formula": "K3TlNp2S6", "space_group": "C2/m", "property": "electric field gradients and quadrupole couplings", "method": {"name": "r²SCAN+rVV10", "program": "dft", "known_error": "In our tests on 74 crystals, none a known magnet or with a U, 83 quadrupole couplings lay typically 10% from the measured ones, but small ones can be far off, and in four salts with nearly degenerate d orbitals Fe's Mössbauer splittings were mostly 1.6 to 3 times too large."}, "notes": ["The gradients are for atoms at rest. Vzz is the tensor's principal value of largest size. A coupling is the size of eQVzz/h, for the isotope's tabulated quadrupole moment Q (Stone, IAEA, INDC(NDS)-0833, 2021). A site's number counts its element's sites in the structure's order.", "Spin–orbit coupling is left out, which can move the gradients at and beside Tl and Np. In our tests it moved some heavy elements' by next to nothing, and Bi's in Bi₂Se₃ by over half.", "We haven't compared a gradient at Tl with measurement, so the known error doesn't cover it.", "The gradients are those of the magnetic state, whose order, uneven filling of the orbitals or slight distortion can give a site a gradient or an asymmetry that the structure's symmetry forbids. Where it makes a site's atoms differ, the largest is given. An NQR line leaves out the hyperfine field of that order, which would split it.", "The remaining notes are on the crystal's structure and ground state.", "A partly filled 5f shell has several states in r²SCAN, and a calculation can end in one that is up to 0.1 eV per atom above the lowest, with another gap and another ranking of the magnetic orders.", "The ground state's moments on neptunium are the spins alone, without the orbital moments that spin–orbit coupling brings. The real moments on neptunium, and their order, may be quite different, or they may vanish.", "r²SCAN puts the filled 5f levels of neptunium too high and the empty ones too low, so the real gap may be much wider than r²SCAN's.", "r²SCAN+rVV10 can choose the wrong magnetic order, or give one to a crystal that really has none."], "values": {"sites": {"K1": {"Vzz_1e21_V_per_m2": 2.97, "asymmetry": 0.5, "Vzz_axis": "at 80° to its shortest bond (to S)", "isotope": "39K", "quadrupole_coupling_size_MHz": 4.33, "highest_NQR_line_MHz": 2.25}, "K2": {"Vzz_1e21_V_per_m2": 1.54, "asymmetry": 0.75, "Vzz_axis": "along b", "isotope": "39K", "quadrupole_coupling_size_MHz": 2.25, "highest_NQR_line_MHz": 1.22}, "Tl": {"Vzz_1e21_V_per_m2": 9.9, "asymmetry": 0.64}, "Np": {"Vzz_1e21_V_per_m2": null}, "S1": {"Vzz_1e21_V_per_m2": -1.12, "asymmetry": 0.44, "isotope": "33S", "quadrupole_coupling_size_MHz": 1.88, "highest_NQR_line_MHz": 0.971}, "S2": {"Vzz_1e21_V_per_m2": -0.65, "asymmetry": 0.21, "isotope": "33S", "quadrupole_coupling_size_MHz": 1.09, "highest_NQR_line_MHz": 0.547}, "S3": {"Vzz_1e21_V_per_m2": 1.2, "asymmetry": 0.73, "isotope": "33S", "quadrupole_coupling_size_MHz": 2.02, "highest_NQR_line_MHz": 1.09}}}, "structure": {"cell": {"a": 18.527, "b": 4.124, "c": 8.832, "beta": 103.34}, "sites": [["K", "2a", 0, 0, 0], ["K", "4i", 0.3488, 0, 0.6591], ["Tl", "2c", 0, 0, 0.5], ["Np", "4i", 0.3306, 0, 0.1648], ["S", "4i", 0.176, 0, 0.6366], ["S", "4i", 0.1776, 0, 0.0552], ["S", "4i", 0.4717, 0, 0.2323]], "relaxed_in": "r²SCAN+rVV10", "starting_structure": "a calculated one from the Alexandria database"}, "ground_state": {"method": "r²SCAN+rVV10", "program": "dft", "energy_above_hull_meV_per_atom": 33, "magnetic_order": "antiferromagnetic"}, "notes_on_the_results": {"notes": ["In 10²¹ V/m², Vzz comes out as +14.9 (asymmetry 0.37) at Np. That isn't given as a value, since the f shell may be partly filled, and this calculation can't be relied on for which of its orbitals are filled."]}, "run_times": {"this_property": ["r²SCAN+rVV10 single point with electric field gradients (24 atoms, 72 k-points, spin-polarised): 5.5 min on 16 vCPUs (AMD EPYC)."]}}